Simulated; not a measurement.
{"formula": "Ir5Pt", "space_group": "Cmmm", "property": "orbital make-up of the electronic states", "method": {"name": "r²SCAN, with Löwdin's projections of the states", "program": "our DFT code", "known_error": "In our tests on 61 crystals, our DFT code and VASP agreed within 0.05 eV on a centre and 1 point on a share nine times in ten, but another choice of orbitals often changes a share by 10 to 60% of itself, and typically moves a centre by 0.1 eV, or by 0.3 for an early metal's d and 0.7 for a metal's p."}, "notes": ["Our DFT code projects the states on free atoms' orbitals, made orthogonal by Löwdin's method, and our own script averages over energy, so counts and shares are approximate.", "A shell's centre is the mean energy of the middle 80% of its filled states, over all its element's atoms, and its marks are the means around their 10% and 90% points. Its count includes its share of the bonds, so a formally empty shell has one too.", "Energies are from the Fermi level, and states are counted down to −12 eV. A shell may have gaps between its marks, so its centre is a mean and needn't be a level. Weight in a distant band can pull a mark far out, and the centre too.", "Densities of states are of both spins, and are converged to about 5%, except beside narrow peaks and in dips. Those at the Fermi level are averaged over about 0.1 eV, so beside a steep edge they take in its tail.", "The rest of the states lies in shells that aren't named, such as most elements' outer s, or in no orbital, as between the atoms. Most metals' empty p shells aren't projected on, so their neighbours' counts and shares take in part of that weight.", "These states are calculated without spin–orbit coupling, which would split Ir 5d and Pt 5d."], "caution": "The crystal's structure or ground state is in some doubt; see the notes after the results.", "structure": {"cell": {"a": 3.856, "b": 11.606, "c": 3.857}, "sites": [["Ir", "2a", 0, 0, 0], ["Ir", "4i", 0, 0.3314, 0], ["Ir", "4j", 0, 0.1708, 0.5], ["Pt", "2c", 0.5, 0, 0.5]], "relaxed_in": "r²SCAN", "starting_structure": "a calculated one from the Alexandria database"}, "values": {"filled_shells": {"Ir 5d": {"electrons_per_atom": 7.8, "centre_eV": -3.93, "lower_mark_eV": -7.0, "upper_mark_eV": -0.9}, "Pt 5d": {"electrons_per_atom": 8.8, "centre_eV": -4.47, "lower_mark_eV": -7.1, "upper_mark_eV": -1.4}}, "states_at_the_fermi_level_per_eV_per_atom": 1.03, "mean_states_per_eV_per_atom_in_ranges_from_the_fermi_level": {"−1.5 to 0 eV": 0.88, "−0.3 to 0 eV": 0.86, "0 to 0.3 eV": 1.11, "0 to 1.5 eV": 1.01}, "shares_at_the_fermi_level_percent": {"Ir 5d": 85, "Pt 5d": 10, "the rest": 5}, "states_at_the_fermi_level_per_eV_per_atom_of_its_element": {"Ir 5d": 1.05, "Pt 5d": 0.64}}, "ground_state": {"method": "r²SCAN", "program": "our DFT code", "energy_above_hull_meV_per_atom": 46, "magnetic_order": "none"}, "notes_on_the_results": {"notes": ["Within 1.5 eV of the Fermi level the density of states, per eV and atom and averaged over about 0.1 eV, is highest (1.55) at +0.50 eV. It stays above half of that from −0.28 to +1.03 eV. Within 1.5 eV of the Fermi level it is lowest (0.36) at the upper end of that range.", "The remaining notes are on the crystal's structure and ground state.", "Another structure of this formula, one from Alexandria in space group P4/mmm, lies 16 meV per atom below the crystal."]}, "run_times": {"this_property": ["Our DFT code, r²SCAN single point with density of states (6 atoms, 900 k-points, 5,508-point k-mesh for the density of states): 17 s on 16 vCPUs (AMD EPYC)."]}}